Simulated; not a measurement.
{"formula": "PdCu2Au9", "space_group": "P4/mmm", "property": "relaxed structure and formation energy", "method": {"name": "r²SCAN", "program": "our DFT code", "known_error": "On alloys and other crystals with few anions or none in our tests, it missed measured formation enthalpies by 0.05 eV per atom and volumes by 1.5% on average. Its competing phases and elements may have used any of our builds. Put on one zero, their energies agreed within 0.13 meV per atom in nine of ten, but about one magnetic run in fifty ended in another state."}, "notes": ["A learned potential took the relaxation's first steps, and DFT finished it. No distortion of lower symmetry was looked for, except any that an order of spins or orbitals brings, so the crystal may be unstable against one.", "The values with spin–orbit coupling rest on a further run, with no atom moved. All the others leave it out. In our tests on six compounds, our DFT code and VASP differed by 0.01 eV per atom on average in the coupling's effect on the formation energy.", "The hull is built from a list of measured and predicted phases of these elements, in the same method. Most of those were relaxed by a learned potential and then loosely by DFT, which in a few left the potential's cell as it was.", "In our tests the cohesive energies of 22 transition metals missed by 0.4 eV per atom on average, and a compound carries its elements' errors in proportion.", "The states at the Fermi level are averaged over about 0.1 eV.", "A label such as Au1 counts that element's sites, in the structure's order.", "The formation energy is relative to fcc Pd (ferromagnetic in r²SCAN, unlike the real metal; the moments lower that metal by about 10 meV per Pd atom), fcc Cu and fcc Au.", "Our list of phases has no other structure of this formula, so none was compared."], "structure": {"cell": {"a": 4.041, "c": 12.03}, "sites": [["Pd", "1a", 0, 0, 0], ["Cu", "2g", 0, 0, 0.3332], ["Au", "1c", 0.5, 0.5, 0], ["Au", "2e", 0, 0.5, 0.5], ["Au", "2h", 0.5, 0.5, 0.3354], ["Au", "4i", 0, 0.5, 0.171]], "relaxed_in": "r²SCAN", "before_relaxation": {"source": "a calculated one from the Alexandria database", "space_group": "P4/mmm", "cell": {"a": 4.148, "c": 11.819}, "sites": [["Pd", "1a", 0, 0, 0], ["Cu", "2g", 0, 0, 0.3342], ["Au", "1c", 0.5, 0.5, 0], ["Au", "2e", 0, 0.5, 0.5], ["Au", "2h", 0.5, 0.5, 0.3355], ["Au", "4i", 0, 0.5, 0.1711]]}}, "values": {"formation_energy_eV_per_atom": -0.043, "energy_above_hull_meV_per_atom": 12, "cohesive_energy_eV_per_atom": 3.6, "band_gap_eV": 0.0, "states_at_fermi_level_per_eV_per_atom": 0.25, "unenhanced_sommerfeld_coefficient_mJ_per_K2_per_mol_of_atoms": 0.59, "density_g_per_cm3": 16.96, "volume_Å3_per_atom": 16.37, "magnetic_order": "none", "formation_energy_with_spin_orbit_eV_per_atom": -0.054, "band_gap_with_spin_orbit_eV": 0.0, "states_at_fermi_level_with_spin_orbit_per_eV_per_atom": 0.26, "dimensions_of_bonding": 3, "is_polar": false, "nearest_neighbours_Å": {"Cu–Au": 2.81, "Au–Au": 2.83, "Pd–Au": 2.86}, "neighbours": {"Pd": "12 Au (4 at 2.86 and 8 at 2.88 Å) [cuboctahedron]", "Cu": "12 Au (4 at 2.81, 4 at 2.85 and 4 at 2.86 Å) [cuboctahedron]", "Au1": "4 Pd at 2.86 Å and 8 Au at 2.88 Å [cuboctahedron]", "Au2": "8 Au (4 at 2.83 and 4 at 2.86 Å) and 4 Cu at 2.85 Å [cuboctahedron]", "Au3": "8 Au at 2.83 Å and 4 Cu at 2.86 Å [cuboctahedron]", "Au4": "2 Cu at 2.81 Å, 8 Au (2 at 2.83, 4 at 2.86 and 2 at 2.88 Å) and 2 Pd at 2.88 Å [cuboctahedron]"}, "lowest_mixture_of_other_formulas": [{"formula": "CuAu2", "space_group": "I4/mmm", "share_of_atoms": 0.5, "formation_energy_eV_per_atom": -0.046, "structure_is_from": "Alexandria"}, {"formula": "PdAu5", "space_group": "Cmmm", "share_of_atoms": 0.5, "formation_energy_eV_per_atom": -0.064, "structure_is_from": "Alexandria"}], "energy_above_that_mixture_meV_per_atom": 12}, "notes_on_the_results": {"notes": ["No lower state came from starting with parallel spins."]}, "run_times": {"relaxation_and_ground_state": ["The learned potential PET-MAD, first guess at the structure, which DFT may not use (12 atoms): 11 s on 4 vCPUs (AMD EPYC).", "Our DFT code, r²SCAN single point, 5 runs (12 atoms): from 8 s (144 k-points, light settings) to 17 s (432 k-points) on 4 vCPUs (AMD EPYC), summing to 61 s.", "Our DFT code, r²SCAN relaxation, 2 runs (12 atoms): 12 s (243 k-points, 6 steps) and 23 s (432 k-points, 7 steps) on 16 vCPUs (AMD EPYC).", "Our DFT code, r²SCAN single point with band energies (12 atoms, 256 k-points, bands at 115 k-points): 14 s on 16 vCPUs (AMD EPYC).", "Our DFT code, r²SCAN single point with density of states (12 atoms, 147 k-points, 1,176-point k-mesh for the density of states): 13 s on 16 vCPUs (AMD EPYC).", "Our DFT code, r²SCAN+SOC single point with density of states (12 atoms, 147 k-points, 1,176-point k-mesh for the density of states): 46 s on 16 vCPUs (AMD EPYC).", "Together these used 34 vCPU-minutes."]}}